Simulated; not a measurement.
{"formula": "Hf2Ge", "space_group": "I4/mcm", "property": "electric field gradients and quadrupole couplings", "method": {"name": "r²SCAN", "program": "dft", "known_error": "In our tests on 74 crystals, 83 quadrupole couplings of various elements lay typically 10% from the measured ones, and within 25% four times in five, though small ones can be far off."}, "notes": ["The gradients are for atoms at rest. Vzz is the tensor's principal value of largest size. A coupling is the size of eQVzz/h, for the isotope's tabulated quadrupole moment Q (Stone, IAEA, INDC(NDS)-0833, 2021).", "Spin–orbit coupling is left out, which can move the gradients at and beside Hf. In our tests it moved some heavy elements' by next to nothing, and Bi's in Bi₂Se₃ by over half."], "caution": "Some of these results are doubtful; see the notes after them.", "structure": {"cell": {"a": 6.606, "c": 5.278}, "sites": [["Hf", "8h", 0.1552, 0.6552, 0], ["Ge", "4a", 0, 0, 0.25]], "relaxed_in": "r²SCAN", "starting_structure": "a calculated one from the Materials Project"}, "values": {"sites": {"Hf": {"Vzz_1e21_V_per_m2": 4.46, "asymmetry": 0.98, "isotope": "177Hf", "quadrupole_coupling_size_MHz": 364, "highest_NQR_line_MHz": 69.9}, "Ge": {"Vzz_1e21_V_per_m2": 12.6, "asymmetry": 0.0, "Vzz_axis": "along c (towards a neighbouring Ge)", "isotope": "73Ge", "quadrupole_coupling_size_MHz": 59.6, "highest_NQR_line_MHz": 9.93}}}, "ground_state": {"method": "r²SCAN", "program": "dft", "energy_above_hull_meV_per_atom": 0, "magnetic_order": "none"}, "notes_on_the_results": {"notes": ["By Löwdin's projections, Ge's p orbital along the axis of Vzz holds 0.85 electrons, and the two across it 1.14 each on average. These counts move charge from anions to cations, so they compare only between sites with like neighbours, and to about 0.03 electron. They can explain a change of tens of percent in a gradient, but no smaller one.", "At Hf, a coarser mesh of k-points may change the gradient by up to a quarter, or by 0.04 × 10²¹ V/m² where it is small.", "Where the asymmetry is near 1, Vzz's sign and axis say little.", "The remaining notes are on the crystal's structure and ground state.", "Learned potentials relaxed some other structures of this formula and put them higher, and DFT didn't calculate them, so one may still be lower."]}, "run_times": {"this_property": ["r²SCAN single point with electric field gradients (6 atoms, 16×16×16 k-mesh): 12 s on 16 vCPUs (AMD EPYC).", "r²SCAN single point with electric field gradients (6 atoms, 12×12×12 k-mesh): 18 s on 4 vCPUs (AMD EPYC).", "r²SCAN single point (6 atoms, 768 k-points): 12 s on 4 vCPUs (AMD EPYC).", "Together these used 5.2 vCPU-minutes."]}}